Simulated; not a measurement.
{"formula": "Y2TiO5", "space_group": "Pnma", "property": "dielectric response", "method": {"name": "r²SCAN perturbation theory, at 0 K", "program": "dft", "known_error": "In our tests against measurements, in r²SCAN, electronic permittivities under 5, in transition metals' compounds, were typically 10% off (4 crystals), and static ones under 20 were 4% off (85, mostly measured at room temperature)."}, "notes": ["The indices and the reflectance, at normal incidence, hold well below the gap and above the vibrations, and the polarisability is by Clausius and Mossotti's relation. A single permittivity is a mean over directions, and the single index and the reflectance follow from the mean electronic permittivity. The principal indices are listed lowest first, and the birefringence is their spread.", "Tensors have x along a and y in the plane of a and b, and a Born tensor is that of the atom at its site's listed position, with a row for each direction of the field. An element's sites are numbered in the structure's order.", "The listed frequencies are harmonic, at Γ and transverse, with each degenerate set given once. Stability away from Γ wasn't calculated.", "The remaining notes are on the crystal's structure and ground state.", "In a wide-gap oxide of Ti, V, Nb, Ta, Mo or W, the gap in r²SCAN is typically 0 to 15% below the measured edge of absorption, by our tests."], "values": {"static_permittivity": 14.8, "electronic_permittivity": 4.12, "ionic_permittivity": 10.7, "refractive_index": 2.03, "principal_refractive_indices": [2.006, 2.035, 2.051], "birefringence": 0.045, "reflectance_below_the_gap": 0.116, "electronic_polarisability_Å3_per_formula_unit": 13.1, "static_permittivity_tensor": [[12.9, 0, 0], [0, 17.0, 0], [0, 0, 14.4]], "electronic_permittivity_tensor": [[4.03, 0, 0], [0, 4.21, 0], [0, 0, 4.14]], "born_charges_e": [{"site": "Y1", "mean": 4.0, "tensor": [[4.19, 0, 0.06], [0, 3.79, 0], [-0.36, 0, 4.01]]}, {"site": "Y2", "mean": 3.74, "tensor": [[3.78, 0, 0.27], [0, 3.81, 0], [-0.07, 0, 3.62]]}, {"site": "Ti", "mean": 4.46, "tensor": [[3.63, 0, 0.13], [0, 5.18, 0], [0.43, 0, 4.58]]}, {"site": "O1", "mean": -2.21, "tensor": [[-3.52, 0, -0.77], [0, -1.78, 0], [-0.76, 0, -1.32]]}, {"site": "O2", "mean": -2.56, "tensor": [[-1.87, 0, -0.13], [0, -2.23, 0], [-0.32, 0, -3.58]]}, {"site": "O3", "mean": -2.53, "tensor": [[-2.17, 0, 0.37], [0, -2.36, 0], [0.39, 0, -3.05]]}, {"site": "O4", "mean": -2.47, "tensor": [[-1.57, 0, -0.06], [0, -4.08, 0], [0.1, 0, -1.76]]}, {"site": "O5", "mean": -2.43, "tensor": [[-2.48, 0, -0.07], [0, -2.33, 0], [-0.4, 0, -2.49]]}], "infrared_active_frequencies_cm-1": [111, 131, 141, 141, 144, 170, 188, 205, 224, 227, 244, 254, 256, 267, 277, 302, 318, 320, 326, 337, 343, 359, 395, 401, 458, 470, 478, 495, 517, 548, 567, 608, 623, 698, 717, 825, 861], "permittivity_that_each_adds": [0.1, 0.01, 0.0, 0.12, 0.17, 0.1, 0.11, 0.01, 0.35, 0.66, 0.14, 0.97, 0.29, 1.28, 0.04, 0.67, 0.0, 0.67, 0.25, 2.62, 0.01, 0.02, 0.21, 0.26, 0.47, 0.08, 0.02, 0.06, 0.0, 0.0, 0.44, 0.18, 0.23, 0.0, 0.01, 0.12, 0.01], "other_optical_frequencies_cm-1": [87, 96, 97, 104, 108, 109, 135, 138, 140, 144, 159, 165, 174, 179, 188, 193, 202, 231, 239, 246, 252, 266, 268, 270, 290, 294, 302, 304, 315, 316, 330, 358, 370, 377, 383, 384, 392, 394, 433, 435, 452, 458, 470, 477, 486, 508, 519, 567, 608, 614, 614, 670, 672, 717, 798, 836], "highest_polar_longitudinal_frequency_cm-1": 884}, "structure": {"cell": {"a": 10.342, "b": 3.687, "c": 11.242}, "sites": [["Y", "4c", 0.1157, 0.25, 0.2231], ["Y", "4c", 0.1362, 0.25, 0.5564], ["Ti", "4c", 0.1737, 0.25, 0.8809], ["O", "4c", 0.0065, 0.25, 0.8459], ["O", "4c", 0.2249, 0.25, 0.043], ["O", "4c", 0.2561, 0.25, 0.7299], ["O", "4c", 0.2652, 0.25, 0.3837], ["O", "4c", 0.4944, 0.25, 0.1052]], "relaxed_in": "r²SCAN", "starting_structure": "a calculated one from the Materials Project"}, "ground_state": {"method": "r²SCAN", "program": "dft", "energy_above_hull_meV_per_atom": 0, "magnetic_order": "none"}, "notes_on_the_results": {"notes": ["Of the 10.7 that the ions add to the mean permittivity, 2.62 comes from the vibration at 337 cm⁻¹ (kinetic energy 80% O and 13% Ti), 1.28 from that at 267 cm⁻¹ (87% O and 13% Y) and 0.97 from that at 254 cm⁻¹ (45% O, 36% Y and 19% Ti). The lowest vibration that adds 0.1 or more is at 141 cm⁻¹ (56% Y, 24% O and 20% Ti), and adds 0.12. The polar vibrations' mean frequency, weighted by what each adds and taken over inverse squares, is 285 cm⁻¹. That leaves out those under 131 cm⁻¹, which together add only 0.10.", "The lowest optical vibration's kinetic energy is 46% Y, 27% O and 27% Ti, and the highest one's 76% O and 24% Ti.", "The structure's symmetry forbids piezoelectricity."]}, "run_times": {"this_property": ["r²SCAN DFPT Γ-point phonons, permittivity and Born charges with their ground state (32 atoms, 24 k-points): 21 min on 16 vCPUs (Intel Xeon)."]}}